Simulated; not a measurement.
{"formula": "VIr", "space_group": "Cmmm", "property": "relaxed structure and ground state", "method": {"name": "OFR2", "program": "VASP 6.6.1", "in_general": "The crystal is relaxed with density functional theory in VASP, a plane-wave PAW code, using OFR2, a meta-GGA functional that takes the density's Laplacian in place of the orbitals' kinetic energy, with spin. DFT starts from a learned potential's guess (PET-MAD or PET-OMat) where that lies near the starting structure, and from the starting structure too where the guess goes far. A few collinear magnetic orders are tried wherever a moment survives, and the relaxation keeps the starting symmetry unless such an order lowers it. All this is at 0 K, for perfectly ordered crystals, without zero-point energy, spin–orbit coupling, a Hubbard U or long-range dispersion forces. VASP gives the energies, forces and stresses, and our own optimiser moves the atoms and the cell, with the stress corrected for the finite cutoff. In our tests 14 of 17 magnets with up to four atoms gave a result, for 4 to 38 core-hours each, and most larger ones hadn't after three hours on 16 CPUs. Its stress missed its energy's slope by enough to move the volumes of elemental H, Mn and Fe by 4 to 5%, and its forces on Zr were noisy by up to 0.08 eV/Å. Two elements that it doesn't take here converged in it to energies that seem too low by over 0.1 eV per atom, and a compound could do the same.", "caveats": ["In our tests this functional took one or more elements, which it isn't run on, to energies that seem too low by over 0.1 eV per atom. A compound could do the same."]}, "values": {"volume_Å3_per_atom": 13.44, "density_g_per_cm3": 15.03, "formation_energy_eV_per_atom": -0.566, "band_gap_eV": 0.0, "magnetic_order": "none"}, "structure": {"cell": {"a": 5.742, "b": 6.698, "c": 2.795}, "sites": [["V", "4g", 0.2034, 0, 0], ["Ir", "4j", 0, 0.2837, 0.5]], "relaxed_in": "OFR2", "starting_structure": "a measured one from the Crystallography Open Database", "before_relaxation": {"space_group": "Cmmm", "cell": {"a": 5.791, "b": 6.756, "c": 2.796}, "sites": [["V", "4g", 0.22, 0, 0], ["Ir", "4j", 0, 0.28, 0.5]]}}, "measured": ["Measured at an unlisted temperature: a = 5.791 Å, b = 6.756 Å and c = 2.796 Å (Giessen and Grant, Acta Crystallographica 18, 1080, 1965; COD 2310206). The relaxed volume is 1.7% smaller. In the measured cell, the relaxed fractional coordinates put every atom within 0.10 Å of its measured place."], "notes_on_the_results": {"notes": ["Relaxed VIr: space group Cmmm, 4 atoms in the primitive cell, 13.44 Å³ per atom, 15.03 g/cm³", "Neighbours: V has 3 V (1 at 2.34 and 2 at 2.79 Å) and 8 Ir (4 at 2.63 and 4 at 2.64 Å). Ir has 8 V (4 at 2.63 and 4 at 2.64 Å) and 5 Ir (2 at 2.79, 1 at 2.90 and 2 at 2.91 Å).", "Formation energy: −0.566 eV per atom, from bcc V (space group Im-3m) and fcc Ir (space group Fm-3m).", "Magnetism: no moments. No lower state came from starting with parallel or opposed spins.", "Band gap (OFR2): none, so it is a metal. The density of states at the Fermi level, averaged over about 0.1 eV, is 0.52 per eV per atom."]}, "run_times": {"this_calculation": ["VASP, OFR2 single point, 10 runs (light settings): from 61 s (4 atoms, 80 k-points, spin-polarised) to 6.4 min (8 atoms, 6×6×6 k-mesh, spin-polarised) on 4 vCPUs, summing to 30 min.", "The learned potential PET-OMat, finite-difference Hessian to precondition DFT's relaxation, 2 runs (4 atoms): 8 to 12 s each on 4 vCPUs.", "VASP, OFR2 relaxation, 2 runs (4 atoms, 3 steps): 2.2 min (350 k-points) and 4.1 min (2,016 k-points) on 16 vCPUs (AMD EPYC).", "VASP, OFR2 single point with band energies (4 atoms, 784 k-points, bands at 347 k-points): 1.8 min on 16 vCPUs (AMD EPYC).", "Together these used 4.2 vCPU-hours."]}}